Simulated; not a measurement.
{"series": "A free film of a compound in the phase polar orthorhombic (Pca2₁) with (010) faces, 6 layers of cations thick, in a 2×1 cell, at its crystal's own lattice, bare, doped with 1 × (2 Al for the host's cation and 1 O vacancy) in the cell", "what_changes": "the compound", "about": "These values are gathered from the members' own records, and the series may have further members that aren't given here. A pair of members is compared in the methods that have both. The methods disagree on it if two put it in opposite orders, each by more than any stated margin, and it's otherwise too close to tell if one is within that margin. Signs are counted likewise. A percentage is null where the mean size is within the margin. Agreement between methods doesn't show that they're right.", "quantities": [{"quantity": "the segregation energy from the middle to the top layer, in eV for each atom of the first-named dopant", "methods_and_checks": ["Single points, in VASP unless another code is named, on r²SCAN+rVV10 structures that the learned potential PET-MAD searched, at 0 K with static nuclei. One-shot HSE06 is HSE06's energy and levels on r²SCAN+rVV10's orbitals, without self-consistency. Each member is in the lowest form that was found to keep its phase and its dopants' depth, and their sites in those needn't be alike. r²SCAN+rVV10's segregation energies, against 4 estimated from annealed surfaces (Y in ZrO2 and Al2O3, Ca in MgO and Mg in Al2O3): 143% off on average (our mark is 50%), and 3 are too large in size; 4 of 4 have the right sign. This missed our marks. Their trends across dopants, and the solution energies, are unchecked. A search with twice the effort, from another seed, found a lower form, by over 0.05 eV a cell, in 3 of 35 of the dopants' depths that keep their phase. The largest gain was 1.05 eV a cell, or 70% of their mean solution energy."], "members": [{"member": "HfO2", "note": "Its record lists doubts.", "r²SCAN+rVV10": -0.558, "r²SCAN": -0.49, "PBEsol": -0.391, "LDA": -0.48, "one-shot HSE06": -0.457}, {"member": "ZrO2", "note": "Its record lists doubts. With the dopants in the middle, the bonds of a face's layer change by 0.36 Å, though the film passes our mark, so the values that count from it include that rearrangement.", "r²SCAN+rVV10": -0.49, "r²SCAN": -0.427, "PBEsol": -0.392, "LDA": -0.543, "one-shot HSE06": -0.443}], "agreement": {"margin": 0.03, "all methods": {"on_each_member's_sign": {"agree": 2, "disagree": 0}, "on_each_pair's_order": {"agree": 0, "disagree": 1}}, "r²SCAN against r²SCAN+rVV10": {"on_each_member's_sign": {"agree": 2, "disagree": 0}, "on_each_pair's_order": {"agree": 1, "disagree": 0}, "mean_difference": 0.0655, "mean_absolute_difference_as_percent_of_the_mean_size": 12.5, "mean_absolute_difference_in_changes_between_members_as_percent_of_their_mean_size": 7.4}, "PBEsol against r²SCAN+rVV10": {"on_each_member's_sign": {"agree": 2, "disagree": 0}, "on_each_pair's_order": {"agree": 0, "disagree": 0, "too_close_to_tell": 1}, "mean_difference": 0.133, "mean_absolute_difference_as_percent_of_the_mean_size": 25.3, "mean_absolute_difference_in_changes_between_members_as_percent_of_their_mean_size": 101.5}, "LDA against r²SCAN+rVV10": {"on_each_member's_sign": {"agree": 2, "disagree": 0}, "on_each_pair's_order": {"agree": 0, "disagree": 1}, "mean_difference": 0.0125, "mean_absolute_difference_as_percent_of_the_mean_size": 12.5, "mean_absolute_difference_in_changes_between_members_as_percent_of_their_mean_size": 192.6}, "one-shot HSE06 against r²SCAN+rVV10": {"on_each_member's_sign": {"agree": 2, "disagree": 0}, "on_each_pair's_order": {"agree": 0, "disagree": 0, "too_close_to_tell": 1}, "mean_difference": 0.074, "mean_absolute_difference_as_percent_of_the_mean_size": 14.1, "mean_absolute_difference_in_changes_between_members_as_percent_of_their_mean_size": 79.4}}}, {"quantity": "the segregation energy from the middle to the second layer, in eV for each atom of the first-named dopant", "methods_and_checks": ["Single points, in VASP unless another code is named, on r²SCAN+rVV10 structures that the learned potential PET-MAD searched, at 0 K with static nuclei. One-shot HSE06 is HSE06's energy and levels on r²SCAN+rVV10's orbitals, without self-consistency. Each member is in the lowest form that was found to keep its phase and its dopants' depth, and their sites in those needn't be alike. r²SCAN+rVV10's segregation energies, against 4 estimated from annealed surfaces (Y in ZrO2 and Al2O3, Ca in MgO and Mg in Al2O3): 143% off on average (our mark is 50%), and 3 are too large in size; 4 of 4 have the right sign. This missed our marks. Their trends across dopants, and the solution energies, are unchecked. A search with twice the effort, from another seed, found a lower form, by over 0.05 eV a cell, in 3 of 35 of the dopants' depths that keep their phase. The largest gain was 1.05 eV a cell, or 70% of their mean solution energy."], "members": [{"member": "HfO2", "note": "Its record lists doubts.", "r²SCAN+rVV10": -0.179, "r²SCAN": -0.155, "PBEsol": -0.093, "LDA": -0.083, "one-shot HSE06": -0.135}, {"member": "ZrO2", "note": "Its record lists doubts. With the dopants in the middle, the bonds of a face's layer change by 0.36 Å, though the film passes our mark, so the values that count from it include that rearrangement.", "r²SCAN+rVV10": -0.131, "r²SCAN": -0.089, "PBEsol": -0.074, "LDA": -0.139, "one-shot HSE06": -0.076}], "agreement": {"margin": 0.03, "all methods": {"on_each_member's_sign": {"agree": 2, "disagree": 0}, "on_each_pair's_order": {"agree": 0, "disagree": 1}}, "r²SCAN against r²SCAN+rVV10": {"on_each_member's_sign": {"agree": 2, "disagree": 0}, "on_each_pair's_order": {"agree": 1, "disagree": 0}, "mean_difference": 0.033, "mean_absolute_difference_as_percent_of_the_mean_size": 21.3, "mean_absolute_difference_in_changes_between_members_as_percent_of_their_mean_size": 37.5}, "PBEsol against r²SCAN+rVV10": {"on_each_member's_sign": {"agree": 2, "disagree": 0}, "on_each_pair's_order": {"agree": 0, "disagree": 0, "too_close_to_tell": 1}, "mean_difference": 0.0715, "mean_absolute_difference_as_percent_of_the_mean_size": 46.1, "mean_absolute_difference_in_changes_between_members_as_percent_of_their_mean_size": 60.4}, "LDA against r²SCAN+rVV10": {"on_each_member's_sign": {"agree": 2, "disagree": 0}, "on_each_pair's_order": {"agree": 0, "disagree": 1}, "mean_difference": 0.044, "mean_absolute_difference_as_percent_of_the_mean_size": 33.5, "mean_absolute_difference_in_changes_between_members_as_percent_of_their_mean_size": 216.7}, "one-shot HSE06 against r²SCAN+rVV10": {"on_each_member's_sign": {"agree": 2, "disagree": 0}, "on_each_pair's_order": {"agree": 1, "disagree": 0}, "mean_difference": 0.0495, "mean_absolute_difference_as_percent_of_the_mean_size": 31.9, "mean_absolute_difference_in_changes_between_members_as_percent_of_their_mean_size": 22.9}}}, {"quantity": "the segregation energy from the second to the top layer, in eV for each atom of the first-named dopant", "methods_and_checks": ["Single points, in VASP unless another code is named, on r²SCAN+rVV10 structures that the learned potential PET-MAD searched, at 0 K with static nuclei. One-shot HSE06 is HSE06's energy and levels on r²SCAN+rVV10's orbitals, without self-consistency. Each member is in the lowest form that was found to keep its phase and its dopants' depth, and their sites in those needn't be alike. r²SCAN+rVV10's segregation energies, against 4 estimated from annealed surfaces (Y in ZrO2 and Al2O3, Ca in MgO and Mg in Al2O3): 143% off on average (our mark is 50%), and 3 are too large in size; 4 of 4 have the right sign. This missed our marks. Their trends across dopants, and the solution energies, are unchecked. A search with twice the effort, from another seed, found a lower form, by over 0.05 eV a cell, in 3 of 35 of the dopants' depths that keep their phase. The largest gain was 1.05 eV a cell, or 70% of their mean solution energy."], "members": [{"member": "HfO2", "note": "Its record lists doubts.", "r²SCAN+rVV10": -0.379, "r²SCAN": -0.335, "PBEsol": -0.298, "LDA": -0.397, "one-shot HSE06": -0.322}, {"member": "ZrO2", "note": "Its record lists doubts. With the dopants in the middle, the bonds of a face's layer change by 0.36 Å, though the film passes our mark, so the values that count from it include that rearrangement.", "r²SCAN+rVV10": -0.359, "r²SCAN": -0.339, "PBEsol": -0.318, "LDA": -0.405, "one-shot HSE06": -0.366}], "agreement": {"margin": 0.03, "all methods": {"on_each_member's_sign": {"agree": 2, "disagree": 0}, "on_each_pair's_order": {"agree": 0, "disagree": 0, "too_close_to_tell": 1}}, "r²SCAN against r²SCAN+rVV10": {"on_each_member's_sign": {"agree": 2, "disagree": 0}, "on_each_pair's_order": {"agree": 0, "disagree": 0, "too_close_to_tell": 1}, "mean_difference": 0.032, "mean_absolute_difference_as_percent_of_the_mean_size": 8.7, "mean_absolute_difference_in_changes_between_members_as_percent_of_their_mean_size": null}, "PBEsol against r²SCAN+rVV10": {"on_each_member's_sign": {"agree": 2, "disagree": 0}, "on_each_pair's_order": {"agree": 0, "disagree": 0, "too_close_to_tell": 1}, "mean_difference": 0.061, "mean_absolute_difference_as_percent_of_the_mean_size": 16.5, "mean_absolute_difference_in_changes_between_members_as_percent_of_their_mean_size": null}, "LDA against r²SCAN+rVV10": {"on_each_member's_sign": {"agree": 2, "disagree": 0}, "on_each_pair's_order": {"agree": 0, "disagree": 0, "too_close_to_tell": 1}, "mean_difference": -0.032, "mean_absolute_difference_as_percent_of_the_mean_size": 8.7, "mean_absolute_difference_in_changes_between_members_as_percent_of_their_mean_size": null}, "one-shot HSE06 against r²SCAN+rVV10": {"on_each_member's_sign": {"agree": 2, "disagree": 0}, "on_each_pair's_order": {"agree": 0, "disagree": 0, "too_close_to_tell": 1}, "mean_difference": 0.025, "mean_absolute_difference_as_percent_of_the_mean_size": 8.7, "mean_absolute_difference_in_changes_between_members_as_percent_of_their_mean_size": null}}}, {"quantity": "the solution energy in the middle, against the dopants' and the host's own compounds, in eV for each atom of the first-named dopant", "methods_and_checks": ["Single points, in VASP unless another code is named, on r²SCAN+rVV10 structures that the learned potential PET-MAD searched, at 0 K with static nuclei. One-shot HSE06 is HSE06's energy and levels on r²SCAN+rVV10's orbitals, without self-consistency. Each member is in the lowest form that was found to keep its phase and its dopants' depth, and their sites in those needn't be alike. r²SCAN+rVV10's segregation energies, against 4 estimated from annealed surfaces (Y in ZrO2 and Al2O3, Ca in MgO and Mg in Al2O3): 143% off on average (our mark is 50%), and 3 are too large in size; 4 of 4 have the right sign. This missed our marks. Their trends across dopants, and the solution energies, are unchecked. A search with twice the effort, from another seed, found a lower form, by over 0.05 eV a cell, in 3 of 35 of the dopants' depths that keep their phase. The largest gain was 1.05 eV a cell, or 70% of their mean solution energy."], "members": [{"member": "HfO2", "note": "Its record lists doubts.", "r²SCAN+rVV10": 0.705, "r²SCAN": 0.618, "PBEsol": 0.599, "LDA": 0.733, "one-shot HSE06": 0.594}, {"member": "ZrO2", "note": "Its record lists doubts. With the dopants in the middle, the bonds of a face's layer change by 0.36 Å, though the film passes our mark, so the values that count from it include that rearrangement.", "r²SCAN+rVV10": 0.717, "r²SCAN": 0.614, "PBEsol": 0.657, "LDA": 0.864, "one-shot HSE06": 0.605}], "agreement": {"margin": 0.03, "all methods": {"on_each_member's_sign": {"agree": 2, "disagree": 0}, "on_each_pair's_order": {"agree": 0, "disagree": 0, "too_close_to_tell": 1}}, "r²SCAN against r²SCAN+rVV10": {"on_each_member's_sign": {"agree": 2, "disagree": 0}, "on_each_pair's_order": {"agree": 0, "disagree": 0, "too_close_to_tell": 1}, "mean_difference": -0.095, "mean_absolute_difference_as_percent_of_the_mean_size": 13.4, "mean_absolute_difference_in_changes_between_members_as_percent_of_their_mean_size": null}, "PBEsol against r²SCAN+rVV10": {"on_each_member's_sign": {"agree": 2, "disagree": 0}, "on_each_pair's_order": {"agree": 0, "disagree": 0, "too_close_to_tell": 1}, "mean_difference": -0.083, "mean_absolute_difference_as_percent_of_the_mean_size": 11.7, "mean_absolute_difference_in_changes_between_members_as_percent_of_their_mean_size": null}, "LDA against r²SCAN+rVV10": {"on_each_member's_sign": {"agree": 2, "disagree": 0}, "on_each_pair's_order": {"agree": 0, "disagree": 0, "too_close_to_tell": 1}, "mean_difference": 0.0875, "mean_absolute_difference_as_percent_of_the_mean_size": 12.3, "mean_absolute_difference_in_changes_between_members_as_percent_of_their_mean_size": null}, "one-shot HSE06 against r²SCAN+rVV10": {"on_each_member's_sign": {"agree": 2, "disagree": 0}, "on_each_pair's_order": {"agree": 0, "disagree": 0, "too_close_to_tell": 1}, "mean_difference": -0.111, "mean_absolute_difference_as_percent_of_the_mean_size": 15.7, "mean_absolute_difference_in_changes_between_members_as_percent_of_their_mean_size": null}}}, {"quantity": "the solution energy in the top layer, against the dopants' and the host's own compounds, in eV for each atom of the first-named dopant", "methods_and_checks": ["Single points, in VASP unless another code is named, on r²SCAN+rVV10 structures that the learned potential PET-MAD searched, at 0 K with static nuclei. One-shot HSE06 is HSE06's energy and levels on r²SCAN+rVV10's orbitals, without self-consistency. Each member is in the lowest form that was found to keep its phase and its dopants' depth, and their sites in those needn't be alike. r²SCAN+rVV10's segregation energies, against 4 estimated from annealed surfaces (Y in ZrO2 and Al2O3, Ca in MgO and Mg in Al2O3): 143% off on average (our mark is 50%), and 3 are too large in size; 4 of 4 have the right sign. This missed our marks. Their trends across dopants, and the solution energies, are unchecked. A search with twice the effort, from another seed, found a lower form, by over 0.05 eV a cell, in 3 of 35 of the dopants' depths that keep their phase. The largest gain was 1.05 eV a cell, or 70% of their mean solution energy."], "members": [{"member": "HfO2", "note": "Its record lists doubts.", "r²SCAN+rVV10": 0.147, "r²SCAN": 0.128, "PBEsol": 0.208, "LDA": 0.253, "one-shot HSE06": 0.137}, {"member": "ZrO2", "note": "Its record lists doubts. With the dopants in the middle, the bonds of a face's layer change by 0.36 Å, though the film passes our mark, so the values that count from it include that rearrangement.", "r²SCAN+rVV10": 0.227, "r²SCAN": 0.187, "PBEsol": 0.265, "LDA": 0.321, "one-shot HSE06": 0.163}], "agreement": {"margin": 0.03, "all methods": {"on_each_member's_sign": {"agree": 2, "disagree": 0}, "on_each_pair's_order": {"agree": 0, "disagree": 0, "too_close_to_tell": 1}}, "r²SCAN against r²SCAN+rVV10": {"on_each_member's_sign": {"agree": 2, "disagree": 0}, "on_each_pair's_order": {"agree": 1, "disagree": 0}, "mean_difference": -0.0295, "mean_absolute_difference_as_percent_of_the_mean_size": 15.8, "mean_absolute_difference_in_changes_between_members_as_percent_of_their_mean_size": 26.3}, "PBEsol against r²SCAN+rVV10": {"on_each_member's_sign": {"agree": 2, "disagree": 0}, "on_each_pair's_order": {"agree": 1, "disagree": 0}, "mean_difference": 0.0495, "mean_absolute_difference_as_percent_of_the_mean_size": 26.5, "mean_absolute_difference_in_changes_between_members_as_percent_of_their_mean_size": 28.7}, "LDA against r²SCAN+rVV10": {"on_each_member's_sign": {"agree": 2, "disagree": 0}, "on_each_pair's_order": {"agree": 1, "disagree": 0}, "mean_difference": 0.1, "mean_absolute_difference_as_percent_of_the_mean_size": 53.5, "mean_absolute_difference_in_changes_between_members_as_percent_of_their_mean_size": 15.0}, "one-shot HSE06 against r²SCAN+rVV10": {"on_each_member's_sign": {"agree": 2, "disagree": 0}, "on_each_pair's_order": {"agree": 0, "disagree": 0, "too_close_to_tell": 1}, "mean_difference": -0.037, "mean_absolute_difference_as_percent_of_the_mean_size": 19.8, "mean_absolute_difference_in_changes_between_members_as_percent_of_their_mean_size": 67.5}}}, {"quantity": "the change in the top's vacuum level over the bottom's, with the dopants in the top layer, in eV", "methods_and_checks": ["Single points, in VASP unless another code is named, on r²SCAN+rVV10 structures that the learned potential PET-MAD searched, at 0 K with static nuclei. One-shot HSE06 is HSE06's energy and levels on r²SCAN+rVV10's orbitals, without self-consistency. Each member is in the lowest form that was found to keep its phase and its dopants' depth, and their sites in those needn't be alike. It hasn't been checked against measurements. A search with twice the effort, from another seed, found a lower form, by over 0.05 eV a cell, in 3 of 35 of the dopants' depths that keep their phase. The largest gain was 1.05 eV a cell, or 70% of their mean solution energy. A doped film often has several nearly tied forms, and which is lowest can change the vacuum's step by 1 eV, or as much as its whole size."], "members": [{"member": "HfO2", "note": "Its record lists doubts.", "r²SCAN+rVV10": -0.27, "r²SCAN": -0.27, "PBEsol": -0.24, "LDA": -0.25}, {"member": "ZrO2", "note": "Its record lists doubts. With the dopants in the middle, the bonds of a face's layer change by 0.36 Å, though the film passes our mark, so the values that count from it include that rearrangement.", "r²SCAN+rVV10": -0.56, "r²SCAN": -0.56, "PBEsol": -0.52, "LDA": -0.52}], "agreement": {"margin": 0.05, "all methods": {"on_each_member's_sign": {"agree": 2, "disagree": 0}, "on_each_pair's_order": {"agree": 1, "disagree": 0}}, "r²SCAN against r²SCAN+rVV10": {"on_each_member's_sign": {"agree": 2, "disagree": 0}, "on_each_pair's_order": {"agree": 1, "disagree": 0}, "mean_difference": 0.0, "mean_absolute_difference_as_percent_of_the_mean_size": 0.0, "mean_absolute_difference_in_changes_between_members_as_percent_of_their_mean_size": 0.0}, "PBEsol against r²SCAN+rVV10": {"on_each_member's_sign": {"agree": 2, "disagree": 0}, "on_each_pair's_order": {"agree": 1, "disagree": 0}, "mean_difference": 0.035, "mean_absolute_difference_as_percent_of_the_mean_size": 8.4, "mean_absolute_difference_in_changes_between_members_as_percent_of_their_mean_size": 3.4}, "LDA against r²SCAN+rVV10": {"on_each_member's_sign": {"agree": 2, "disagree": 0}, "on_each_pair's_order": {"agree": 1, "disagree": 0}, "mean_difference": 0.03, "mean_absolute_difference_as_percent_of_the_mean_size": 7.2, "mean_absolute_difference_in_changes_between_members_as_percent_of_their_mean_size": 6.9}}}]}